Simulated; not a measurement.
{"formula": "K2LiAsF6", "space_group": "Fm-3m", "property": "effective masses", "method": {"name": "r²SCAN without spin–orbit coupling or phonons, as the bare bands' conductivity masses, averaged over each edge's carriers at 300 K", "program": "The DFT code and BoltzTraP2 26.3.1", "known_error": "In our tests against HSE06 with spin–orbit coupling, r²SCAN's mean masses were 8% off for the electrons of 12 semiconductors and 13% off for the holes of nine, which were mostly too light."}, "notes": ["The distance to the next band is the least at one k-point, among the states within 0.1 eV of the edge.", "Coordinates of k are in the reciprocal axes of the conventional cell.", "The remaining notes are on the crystal's structure and ground state.", "The gap of a halide in r²SCAN is typically 25 to 35% too narrow, by our tests."], "caution": "Some of these results are doubtful; see the notes after them.", "values": {"electron_mass_mₑ": 1.8, "electron_density_of_states_mass_mₑ": 8.8, "effective_density_of_conduction_states_at_300_K_per_cm3": 6.6e+20, "conduction_bottom_at": "near k = (0.33, 0.33, 0.33)", "distance_to_the_next_conduction_band_eV": 0.0, "hole_mass_mₑ": 2.9, "hole_density_of_states_mass_mₑ": 8.9, "effective_density_of_valence_states_at_300_K_per_cm3": 6.7e+20, "valence_top_at": "X", "distance_to_the_next_valence_band_eV": 2.61}, "structure": {"cell": {"a": 8.173}, "sites": [["K", "8c", 0.25, 0.25, 0.25], ["Li", "4a", 0, 0, 0], ["As", "4b", 0.5, 0.5, 0.5], ["F", "24e", 0.2492, 0, 0]], "relaxed_in": "r²SCAN", "starting_structure": "a calculated one from the Open Quantum Materials Database"}, "ground_state": {"method": "r²SCAN", "program": "dft", "energy_above_hull_meV_per_atom": 76, "magnetic_order": "none"}, "notes_on_the_results": {"notes": ["With spin–orbit coupling the conduction bottom is at Γ, so the electrons' masses may differ from these.", "The remaining notes are on the crystal's structure and ground state.", "The crystal's relaxation began in space group I4/m with 10 atoms in the primitive cell, and ended within 0.03 Å of the higher symmetry of space group Fm-3m."]}, "run_times": {"this_property": ["r²SCAN single point with band energies, 3 runs (10 atoms, 4×4×4 k-mesh): from 6 s (bands at 14 k-points) to 10 s (bands at 52 k-points) on 4 vCPUs (Intel Xeon), summing to 22 s.", "r²SCAN single point with band energies, 4 runs (10 atoms, 4×4×4 k-mesh): from 6 s to 19 s (both of those: bands at 320 k-points) on 16 vCPUs (Intel Xeon), summing to 42 s.", "BoltzTraP2, band interpolation and Boltzmann transport (10 atoms, 4 bands, 581 irreducible k-points): 22 s on 4 vCPUs (AMD EPYC).", "Together these used 14 vCPU-minutes."]}}